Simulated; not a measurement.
{"series": "A molecule breaks one of a surface atom's bonds (the etchant: H₂O; the proton's relay: H₂O; the surface: Si₀.₅Ge₀.₅(100), with OH on each dimer's Si and H on its Ge, on alternate sides of the row; the site: 2; the atom's end groups: (OH); the atom's bonds to the solid: 3; the kind of bond: one to the solid)", "what_changes": "the bond", "about": "These values are gathered from the members' own records, and the series may have further members that aren't given here. A pair of members is compared in the methods that have both. The methods disagree on it if two put it in opposite orders, each by more than any stated margin, and it's otherwise too close to tell if one is within that margin. Signs are counted likewise. A percentage is null where the mean size is within the margin. Agreement between methods doesn't show that they're right.", "quantities": [{"quantity": "the barrier from the lowest earlier minimum on the surface to the saddle, in eV", "methods_and_checks": ["Plane-wave PAW DFT on slabs in VASP 6.6.1, with no zero-point terms. A learned potential proposed the structures, r²SCAN+rVV10 converged them, and any other method is a single point on those. Where 17 saddles from the same search were set against experiments, mostly for small molecules on silicon and metals, r²SCAN+rVV10's energy from the gas was off by 0.38 eV on average (70% of their mean size), and too low in 16. Against seven measured activation energies of eliminations from silanes, halodisilanes and germanes in the gas, r²SCAN+rVV10 with zero-point terms was off by 0.18 eV on average (8%), and missed our mark on the changes between like reactions (0.28 eV off, or about 100% of their mean size). On those molecules ωB97M-V (7%) and CCSD(T) (5%) met our marks. The highest step of one atom's removal didn't predict the measured activation energies of eight whole etches of Si and SiO₂, and missed our mark. Three of those, all by halogens or their atoms, had a stage for which no path to a stable product was found, and the other five were off by 0.8 eV on average (about 80%). These checks, and any counts of repeated searches, are from calculations in our DFT code, another code. The quickest 26 of 28 steps that were searched afresh in both codes had the same sort of outcome, though in one a search found only a part of the path. Their r²SCAN+rVV10 barriers and other energies differed by a mean 0.018 eV (under 2%), and by at most 0.05 eV but for two reaction energies (0.13 and 0.28 eV), whose searches probably found different products. The other 2 weren't compared. RPBE has no dispersion term, so can put a state that dispersion binds, as it does a large adsorbed molecule, far too high. The methods' agreement is therefore also counted without it. A value “on a cluster” is a hybrid's on the slab, corrected to the named method on a cluster that is cut from it, and so isn't independent of that hybrid's."], "members": [{"member": "to *Ge (a back bond)", "note": "Its own record lists a doubt.", "r²SCAN+rVV10": 1.69, "HSE06-D3(BJ)": 1.89, "rev-vdW-DF2": 1.67, "RPBE": 2.02, "ωB97M-V on a cluster": 1.91}, {"member": "to *GeH (a dimer bond)", "note": "Its own record lists a doubt.", "r²SCAN+rVV10": 1.11, "HSE06-D3(BJ)": 1.2, "rev-vdW-DF2": 1.04, "RPBE": 1.33, "ωB97M-V on a cluster": 1.18}, {"member": "to *Si (a back bond)", "note": "Its own record lists a doubt.", "r²SCAN+rVV10": 1.73, "HSE06-D3(BJ)": 1.85, "rev-vdW-DF2": 1.67, "RPBE": 2.01, "ωB97M-V on a cluster": 1.86}], "agreement": {"margin": 0.03, "all methods but RPBE and ωB97M-V on a cluster": {"on_each_member's_sign": {"agree": 3, "disagree": 0}, "on_each_pair's_order": {"agree": 2, "disagree": 1}}, "all methods": {"on_each_member's_sign": {"agree": 3, "disagree": 0}, "on_each_pair's_order": {"agree": 2, "disagree": 1}}, "HSE06-D3(BJ) against r²SCAN+rVV10": {"on_each_member's_sign": {"agree": 3, "disagree": 0}, "on_each_pair's_order": {"agree": 2, "disagree": 1}, "mean_difference": 0.137, "mean_absolute_difference_as_percent_of_the_mean_size": 9.1, "mean_absolute_difference_in_changes_between_members_as_percent_of_their_mean_size": 17.7}, "rev-vdW-DF2 against r²SCAN+rVV10": {"on_each_member's_sign": {"agree": 3, "disagree": 0}, "on_each_pair's_order": {"agree": 2, "disagree": 0, "too_close_to_tell": 1}, "mean_difference": -0.05, "mean_absolute_difference_as_percent_of_the_mean_size": 3.3, "mean_absolute_difference_in_changes_between_members_as_percent_of_their_mean_size": 8.1}, "RPBE against r²SCAN+rVV10": {"on_each_member's_sign": {"agree": 3, "disagree": 0}, "on_each_pair's_order": {"agree": 2, "disagree": 0, "too_close_to_tell": 1}, "mean_difference": 0.277, "mean_absolute_difference_as_percent_of_the_mean_size": 18.3, "mean_absolute_difference_in_changes_between_members_as_percent_of_their_mean_size": 17.7}, "ωB97M-V on a cluster against r²SCAN+rVV10": {"on_each_member's_sign": {"agree": 3, "disagree": 0}, "on_each_pair's_order": {"agree": 2, "disagree": 1}, "mean_difference": 0.14, "mean_absolute_difference_as_percent_of_the_mean_size": 9.3, "mean_absolute_difference_in_changes_between_members_as_percent_of_their_mean_size": 24.2}}}, {"quantity": "the largest rise on the whole way from the reactants to the products, any desorption included, in eV", "methods_and_checks": ["Plane-wave PAW DFT on slabs in VASP 6.6.1, with no zero-point terms. A learned potential proposed the structures, r²SCAN+rVV10 converged them, and any other method is a single point on those. Where 17 saddles from the same search were set against experiments, mostly for small molecules on silicon and metals, r²SCAN+rVV10's energy from the gas was off by 0.38 eV on average (70% of their mean size), and too low in 16. Against seven measured activation energies of eliminations from silanes, halodisilanes and germanes in the gas, r²SCAN+rVV10 with zero-point terms was off by 0.18 eV on average (8%), and missed our mark on the changes between like reactions (0.28 eV off, or about 100% of their mean size). On those molecules ωB97M-V (7%) and CCSD(T) (5%) met our marks. The highest step of one atom's removal didn't predict the measured activation energies of eight whole etches of Si and SiO₂, and missed our mark. Three of those, all by halogens or their atoms, had a stage for which no path to a stable product was found, and the other five were off by 0.8 eV on average (about 80%). These checks, and any counts of repeated searches, are from calculations in our DFT code, another code. The quickest 26 of 28 steps that were searched afresh in both codes had the same sort of outcome, though in one a search found only a part of the path. Their r²SCAN+rVV10 barriers and other energies differed by a mean 0.018 eV (under 2%), and by at most 0.05 eV but for two reaction energies (0.13 and 0.28 eV), whose searches probably found different products. The other 2 weren't compared. RPBE has no dispersion term, so can put a state that dispersion binds, as it does a large adsorbed molecule, far too high. The methods' agreement is therefore also counted without it. A value “on a cluster” is a hybrid's on the slab, corrected to the named method on a cluster that is cut from it, and so isn't independent of that hybrid's."], "members": [{"member": "to *Ge (a back bond)", "note": "Its own record lists a doubt.", "r²SCAN+rVV10": 1.69, "HSE06-D3(BJ)": 1.89, "rev-vdW-DF2": 1.67, "RPBE": 2.02, "ωB97M-V on a cluster": 1.91}, {"member": "to *GeH (a dimer bond)", "note": "Its own record lists a doubt.", "r²SCAN+rVV10": 1.11, "HSE06-D3(BJ)": 1.2, "rev-vdW-DF2": 1.04, "RPBE": 1.33, "ωB97M-V on a cluster": 1.18}, {"member": "to *Si (a back bond)", "note": "Its own record lists a doubt.", "r²SCAN+rVV10": 1.73, "HSE06-D3(BJ)": 1.85, "rev-vdW-DF2": 1.67, "RPBE": 2.01, "ωB97M-V on a cluster": 1.86}], "agreement": {"margin": 0.03, "all methods but RPBE and ωB97M-V on a cluster": {"on_each_member's_sign": {"agree": 3, "disagree": 0}, "on_each_pair's_order": {"agree": 2, "disagree": 1}}, "all methods": {"on_each_member's_sign": {"agree": 3, "disagree": 0}, "on_each_pair's_order": {"agree": 2, "disagree": 1}}, "HSE06-D3(BJ) against r²SCAN+rVV10": {"on_each_member's_sign": {"agree": 3, "disagree": 0}, "on_each_pair's_order": {"agree": 2, "disagree": 1}, "mean_difference": 0.137, "mean_absolute_difference_as_percent_of_the_mean_size": 9.1, "mean_absolute_difference_in_changes_between_members_as_percent_of_their_mean_size": 17.7}, "rev-vdW-DF2 against r²SCAN+rVV10": {"on_each_member's_sign": {"agree": 3, "disagree": 0}, "on_each_pair's_order": {"agree": 2, "disagree": 0, "too_close_to_tell": 1}, "mean_difference": -0.05, "mean_absolute_difference_as_percent_of_the_mean_size": 3.3, "mean_absolute_difference_in_changes_between_members_as_percent_of_their_mean_size": 8.1}, "RPBE against r²SCAN+rVV10": {"on_each_member's_sign": {"agree": 3, "disagree": 0}, "on_each_pair's_order": {"agree": 2, "disagree": 0, "too_close_to_tell": 1}, "mean_difference": 0.277, "mean_absolute_difference_as_percent_of_the_mean_size": 18.3, "mean_absolute_difference_in_changes_between_members_as_percent_of_their_mean_size": 17.7}, "ωB97M-V on a cluster against r²SCAN+rVV10": {"on_each_member's_sign": {"agree": 3, "disagree": 0}, "on_each_pair's_order": {"agree": 2, "disagree": 1}, "mean_difference": 0.14, "mean_absolute_difference_as_percent_of_the_mean_size": 9.3, "mean_absolute_difference_in_changes_between_members_as_percent_of_their_mean_size": 24.2}}}, {"quantity": "the saddle's energy from the gas, in eV", "methods_and_checks": ["Plane-wave PAW DFT on slabs in VASP 6.6.1, with no zero-point terms. A learned potential proposed the structures, r²SCAN+rVV10 converged them, and any other method is a single point on those. Where 17 saddles from the same search were set against experiments, mostly for small molecules on silicon and metals, r²SCAN+rVV10's energy from the gas was off by 0.38 eV on average (70% of their mean size), and too low in 16. Against seven measured activation energies of eliminations from silanes, halodisilanes and germanes in the gas, r²SCAN+rVV10 with zero-point terms was off by 0.18 eV on average (8%), and missed our mark on the changes between like reactions (0.28 eV off, or about 100% of their mean size). On those molecules ωB97M-V (7%) and CCSD(T) (5%) met our marks. The highest step of one atom's removal didn't predict the measured activation energies of eight whole etches of Si and SiO₂, and missed our mark. Three of those, all by halogens or their atoms, had a stage for which no path to a stable product was found, and the other five were off by 0.8 eV on average (about 80%). These checks, and any counts of repeated searches, are from calculations in our DFT code, another code. The quickest 26 of 28 steps that were searched afresh in both codes had the same sort of outcome, though in one a search found only a part of the path. Their r²SCAN+rVV10 barriers and other energies differed by a mean 0.018 eV (under 2%), and by at most 0.05 eV but for two reaction energies (0.13 and 0.28 eV), whose searches probably found different products. The other 2 weren't compared. RPBE has no dispersion term, so can put a state that dispersion binds, as it does a large adsorbed molecule, far too high. The methods' agreement is therefore also counted without it. A value “on a cluster” is a hybrid's on the slab, corrected to the named method on a cluster that is cut from it, and so isn't independent of that hybrid's."], "members": [{"member": "to *Ge (a back bond)", "note": "Its own record lists a doubt.", "r²SCAN+rVV10": 0.33, "HSE06-D3(BJ)": 0.62, "rev-vdW-DF2": 0.38, "RPBE": 1.43, "ωB97M-V on a cluster": 0.67}, {"member": "to *GeH (a dimer bond)", "note": "Its own record lists a doubt.", "r²SCAN+rVV10": -0.26, "HSE06-D3(BJ)": -0.08, "rev-vdW-DF2": -0.23, "RPBE": 0.84, "ωB97M-V on a cluster": -0.08}, {"member": "to *Si (a back bond)", "note": "Its own record lists a doubt.", "r²SCAN+rVV10": 0.36, "HSE06-D3(BJ)": 0.57, "rev-vdW-DF2": 0.36, "RPBE": 1.41, "ωB97M-V on a cluster": 0.61}], "agreement": {"margin": 0.03, "all methods but RPBE and ωB97M-V on a cluster": {"on_each_member's_sign": {"agree": 3, "disagree": 0}, "on_each_pair's_order": {"agree": 2, "disagree": 0, "too_close_to_tell": 1}}, "all methods": {"on_each_member's_sign": {"agree": 2, "disagree": 1}, "on_each_pair's_order": {"agree": 2, "disagree": 0, "too_close_to_tell": 1}}, "HSE06-D3(BJ) against r²SCAN+rVV10": {"on_each_member's_sign": {"agree": 3, "disagree": 0}, "on_each_pair's_order": {"agree": 2, "disagree": 0, "too_close_to_tell": 1}, "mean_difference": 0.227, "mean_absolute_difference_as_percent_of_the_mean_size": 71.6, "mean_absolute_difference_in_changes_between_members_as_percent_of_their_mean_size": 17.7}, "rev-vdW-DF2 against r²SCAN+rVV10": {"on_each_member's_sign": {"agree": 3, "disagree": 0}, "on_each_pair's_order": {"agree": 2, "disagree": 0, "too_close_to_tell": 1}, "mean_difference": 0.0267, "mean_absolute_difference_as_percent_of_the_mean_size": 8.4, "mean_absolute_difference_in_changes_between_members_as_percent_of_their_mean_size": 8.1}, "RPBE against r²SCAN+rVV10": {"on_each_member's_sign": {"agree": 2, "disagree": 1}, "on_each_pair's_order": {"agree": 2, "disagree": 0, "too_close_to_tell": 1}, "mean_difference": 1.08, "mean_absolute_difference_as_percent_of_the_mean_size": 342.1, "mean_absolute_difference_in_changes_between_members_as_percent_of_their_mean_size": 8.1}, "ωB97M-V on a cluster against r²SCAN+rVV10": {"on_each_member's_sign": {"agree": 3, "disagree": 0}, "on_each_pair's_order": {"agree": 2, "disagree": 0, "too_close_to_tell": 1}, "mean_difference": 0.257, "mean_absolute_difference_as_percent_of_the_mean_size": 81.1, "mean_absolute_difference_in_changes_between_members_as_percent_of_their_mean_size": 25.8}}}, {"quantity": "the adsorption energy, in eV", "methods_and_checks": ["Plane-wave PAW DFT on slabs in VASP 6.6.1, with no zero-point terms. A learned potential proposed the structures, r²SCAN+rVV10 converged them, and any other method is a single point on those. Where 17 saddles from the same search were set against experiments, mostly for small molecules on silicon and metals, r²SCAN+rVV10's energy from the gas was off by 0.38 eV on average (70% of their mean size), and too low in 16. Against seven measured activation energies of eliminations from silanes, halodisilanes and germanes in the gas, r²SCAN+rVV10 with zero-point terms was off by 0.18 eV on average (8%), and missed our mark on the changes between like reactions (0.28 eV off, or about 100% of their mean size). On those molecules ωB97M-V (7%) and CCSD(T) (5%) met our marks. The highest step of one atom's removal didn't predict the measured activation energies of eight whole etches of Si and SiO₂, and missed our mark. Three of those, all by halogens or their atoms, had a stage for which no path to a stable product was found, and the other five were off by 0.8 eV on average (about 80%). These checks, and any counts of repeated searches, are from calculations in our DFT code, another code. The quickest 26 of 28 steps that were searched afresh in both codes had the same sort of outcome, though in one a search found only a part of the path. Their r²SCAN+rVV10 barriers and other energies differed by a mean 0.018 eV (under 2%), and by at most 0.05 eV but for two reaction energies (0.13 and 0.28 eV), whose searches probably found different products. The other 2 weren't compared. RPBE has no dispersion term, so can put a state that dispersion binds, as it does a large adsorbed molecule, far too high. The methods' agreement is therefore also counted without it. A value “on a cluster” is a hybrid's on the slab, corrected to the named method on a cluster that is cut from it, and so isn't independent of that hybrid's."], "members": [{"member": "to *Ge (a back bond)", "note": "Its own record lists a doubt.", "r²SCAN+rVV10": -1.36, "HSE06-D3(BJ)": -1.27, "rev-vdW-DF2": -1.29, "RPBE": -0.59, "ωB97M-V on a cluster": -1.24}, {"member": "to *GeH (a dimer bond)", "note": "Its own record lists a doubt.", "r²SCAN+rVV10": -1.36, "HSE06-D3(BJ)": -1.28, "rev-vdW-DF2": -1.28, "RPBE": -0.5, "ωB97M-V on a cluster": -1.26}, {"member": "to *Si (a back bond)", "note": "Its own record lists a doubt.", "r²SCAN+rVV10": -1.37, "HSE06-D3(BJ)": -1.28, "rev-vdW-DF2": -1.31, "RPBE": -0.6, "ωB97M-V on a cluster": -1.25}], "agreement": {"margin": 0.03, "all methods but RPBE and ωB97M-V on a cluster": {"on_each_member's_sign": {"agree": 3, "disagree": 0}, "on_each_pair's_order": {"agree": 0, "disagree": 0, "too_close_to_tell": 3}}, "all methods": {"on_each_member's_sign": {"agree": 3, "disagree": 0}, "on_each_pair's_order": {"agree": 0, "disagree": 0, "too_close_to_tell": 3}}, "HSE06-D3(BJ) against r²SCAN+rVV10": {"on_each_member's_sign": {"agree": 3, "disagree": 0}, "on_each_pair's_order": {"agree": 0, "disagree": 0, "too_close_to_tell": 3}, "mean_difference": 0.0867, "mean_absolute_difference_as_percent_of_the_mean_size": 6.4, "mean_absolute_difference_in_changes_between_members_as_percent_of_their_mean_size": null}, "rev-vdW-DF2 against r²SCAN+rVV10": {"on_each_member's_sign": {"agree": 3, "disagree": 0}, "on_each_pair's_order": {"agree": 0, "disagree": 0, "too_close_to_tell": 3}, "mean_difference": 0.07, "mean_absolute_difference_as_percent_of_the_mean_size": 5.1, "mean_absolute_difference_in_changes_between_members_as_percent_of_their_mean_size": null}, "RPBE against r²SCAN+rVV10": {"on_each_member's_sign": {"agree": 3, "disagree": 0}, "on_each_pair's_order": {"agree": 0, "disagree": 0, "too_close_to_tell": 3}, "mean_difference": 0.8, "mean_absolute_difference_as_percent_of_the_mean_size": 58.7, "mean_absolute_difference_in_changes_between_members_as_percent_of_their_mean_size": null}, "ωB97M-V on a cluster against r²SCAN+rVV10": {"on_each_member's_sign": {"agree": 3, "disagree": 0}, "on_each_pair's_order": {"agree": 0, "disagree": 0, "too_close_to_tell": 3}, "mean_difference": 0.113, "mean_absolute_difference_as_percent_of_the_mean_size": 8.3, "mean_absolute_difference_in_changes_between_members_as_percent_of_their_mean_size": null}}}, {"quantity": "the reaction energy, in eV", "methods_and_checks": ["Plane-wave PAW DFT on slabs in VASP 6.6.1, with no zero-point terms. A learned potential proposed the structures, r²SCAN+rVV10 converged them, and any other method is a single point on those. Where 17 saddles from the same search were set against experiments, mostly for small molecules on silicon and metals, r²SCAN+rVV10's energy from the gas was off by 0.38 eV on average (70% of their mean size), and too low in 16. Against seven measured activation energies of eliminations from silanes, halodisilanes and germanes in the gas, r²SCAN+rVV10 with zero-point terms was off by 0.18 eV on average (8%), and missed our mark on the changes between like reactions (0.28 eV off, or about 100% of their mean size). On those molecules ωB97M-V (7%) and CCSD(T) (5%) met our marks. The highest step of one atom's removal didn't predict the measured activation energies of eight whole etches of Si and SiO₂, and missed our mark. Three of those, all by halogens or their atoms, had a stage for which no path to a stable product was found, and the other five were off by 0.8 eV on average (about 80%). These checks, and any counts of repeated searches, are from calculations in our DFT code, another code. The quickest 26 of 28 steps that were searched afresh in both codes had the same sort of outcome, though in one a search found only a part of the path. Their r²SCAN+rVV10 barriers and other energies differed by a mean 0.018 eV (under 2%), and by at most 0.05 eV but for two reaction energies (0.13 and 0.28 eV), whose searches probably found different products. The other 2 weren't compared. RPBE has no dispersion term, so can put a state that dispersion binds, as it does a large adsorbed molecule, far too high. The methods' agreement is therefore also counted without it. A value “on a cluster” is a hybrid's on the slab, corrected to the named method on a cluster that is cut from it, and so isn't independent of that hybrid's."], "members": [{"member": "to *Ge (a back bond)", "note": "Its own record lists a doubt. It's to the lowest product found. The path's own is -0.33 eV in r²SCAN+rVV10.", "r²SCAN+rVV10": -0.42, "HSE06-D3(BJ)": -0.23, "rev-vdW-DF2": -0.28, "RPBE": 0.23}, {"member": "to *GeH (a dimer bond)", "note": "Its own record lists a doubt.", "r²SCAN+rVV10": -1.1, "HSE06-D3(BJ)": -0.94, "rev-vdW-DF2": -0.95, "RPBE": -0.4, "ωB97M-V on a cluster": -1.08}, {"member": "to *Si (a back bond)", "note": "Its own record lists a doubt. It's to the lowest product found. The path's own is -0.59 eV in r²SCAN+rVV10.", "r²SCAN+rVV10": -0.7, "HSE06-D3(BJ)": -0.5, "rev-vdW-DF2": -0.58, "RPBE": -0.1}], "agreement": {"margin": 0.03, "all methods but RPBE and ωB97M-V on a cluster": {"on_each_member's_sign": {"agree": 3, "disagree": 0}, "on_each_pair's_order": {"agree": 3, "disagree": 0}}, "all methods": {"on_each_member's_sign": {"agree": 2, "disagree": 1}, "on_each_pair's_order": {"agree": 3, "disagree": 0}}, "HSE06-D3(BJ) against r²SCAN+rVV10": {"on_each_member's_sign": {"agree": 3, "disagree": 0}, "on_each_pair's_order": {"agree": 3, "disagree": 0}, "mean_difference": 0.183, "mean_absolute_difference_as_percent_of_the_mean_size": 24.8, "mean_absolute_difference_in_changes_between_members_as_percent_of_their_mean_size": 5.9}, "rev-vdW-DF2 against r²SCAN+rVV10": {"on_each_member's_sign": {"agree": 3, "disagree": 0}, "on_each_pair's_order": {"agree": 3, "disagree": 0}, "mean_difference": 0.137, "mean_absolute_difference_as_percent_of_the_mean_size": 18.5, "mean_absolute_difference_in_changes_between_members_as_percent_of_their_mean_size": 4.4}, "RPBE against r²SCAN+rVV10": {"on_each_member's_sign": {"agree": 2, "disagree": 1}, "on_each_pair's_order": {"agree": 3, "disagree": 0}, "mean_difference": 0.65, "mean_absolute_difference_as_percent_of_the_mean_size": 87.8, "mean_absolute_difference_in_changes_between_members_as_percent_of_their_mean_size": 14.7}}}]}